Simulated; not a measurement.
{"formula": "MgNb2O6", "space_group": "Pbcn", "property": "the electronic and static permittivities, Born charges and optical vibrations at Γ", "method": {"name": "the dielectric response, starting from the crystal as relaxed in revPBE", "program": "our DFT code", "run_in": "revPBE", "as_run": ["Our DFT code calculated the response to a field and the vibrations at Γ by perturbation theory in revPBE, for the relaxed crystal. The k-mesh may be coarse for the vibrations. It wasn't refined further, since a small error in their forces would change the static permittivity by under 4%."], "by_quantity": ["birefringence: revPBE, of the electrons alone, at long wavelengths; in size", "refractive index: revPBE, of the electrons alone, at long wavelengths"], "in_general": "Perturbation theory gives the electronic permittivity and, except in most magnets, the Born charges. Where it can't take the ground state's functional, another stands in. Harmonic vibrations give the ions' part. Against measurements, r²SCAN's electronic permittivity was typically 5% off (HSE06's 2%), at worst 31% high or 66% low, and the top frequency 3%. Across 120 crystals, r²SCAN's static permittivity was typically 4% off below 20, and 21% above. Our DFT code gives the electrons' response and force constants. A repeat uses VASP. Our own scripts take slopes where runs give only forces or Berry phases, impose symmetry and sum rules, find the modes, and apply Gonze and Lee's formulas."}, "notes": ["Our DFT code calculated the response to a field and the vibrations at Γ by perturbation theory in revPBE, for the relaxed crystal. The k-mesh may be coarse for the vibrations. It wasn't refined further, since a small error in their forces would change the static permittivity by under 4%."], "structure": {"cell": {"a": 14.431, "b": 5.847, "c": 5.095}, "sites": [["Mg", "4c", 0, 0.1673, 0.25], ["Nb", "8d", 0.1604, 0.3176, 0.7443], ["O", "8d", 0.0796, 0.1194, 0.5929], ["O", "8d", 0.0973, 0.3958, 0.0658], ["O", "8d", 0.245, 0.3703, 0.4161]], "relaxed_in": "revPBE", "starting_structure": "a measured one from the Crystallography Open Database"}, "values": {"electronic_permittivity": 4.8, "static_permittivity": 26.0, "refractive_index": 2.19, "birefringence": 0.218, "lowest_optical_vibration_at_Γ_in_cm⁻¹": 65, "highest_vibration_at_Γ_without_the_longitudinal_shift_in_cm⁻¹": 865, "highest_vibration_at_Γ_with_the_longitudinal_shift_in_cm⁻¹": 865}, "notes_on_the_results": {"notes": ["Electronic permittivity ε∞, with the ions held: 4.40 along a, 4.64 along b and 5.35 along c, with a mean of 4.80. Well below the gap and above the vibrations, the mean gives a refractive index of 2.190, and the birefringence is 0.218.", "Born charges in e, as means over directions: Mg +2.82 (principal values +2.36, +2.47 and +3.65), Nb +5.69 (principal values +4.36, +5.73 and +6.98), O1 −2.13 (principal values −3.84, −1.34 and −1.21), O2 −2.46 (principal values −4.16, −2.09 and −1.14), O3 −2.51 (principal values −4.42, −2.32 and −0.79).", "Static permittivity, with the ions free and the cell held: 16.6 along a, 23.8 along b and 37.5 along c, with a mean of 26.0. Of the 21.2 that the ions add to the mean, 3.91 comes from the vibration at 208 cm⁻¹ (kinetic energy 71% O, 18% Nb and 11% Mg), 2.45 from that at 235 cm⁻¹ (51% Mg and 43% O) and 1.72 from that at 170 cm⁻¹ (49% O, 39% Nb and 13% Mg). The lowest vibration that adds 0.1 or more is at 119 cm⁻¹ (85% Nb), and adds 1.21. The polar vibrations' mean frequency, weighted by what each adds and taken over inverse squares, is 211 cm⁻¹.", "Optical vibrations at Γ, without the longitudinal shift, run from 65 to 865 cm⁻¹, and number 105. The lowest one's kinetic energy is 75% Nb and 25% O, and the highest one's 87% O and 13% Nb. With the field that a long polar wave brings, the polar vibrations reach 861 cm⁻¹ at most, so the highest frequency is still the 865 of one that isn't polar."]}, "run_times": {"this_calculation": ["Our DFT code, revPBE DFPT Γ-point phonons, permittivity and Born charges with their ground state (36 atoms, 24 k-points, further k-points of its own for the field's response): 2.2 min on 16 vCPUs (Intel Xeon)."]}}